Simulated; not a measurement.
{"series": "A molecule parts over two of the surface's atoms (the etchant: HCl; the proton's relay: none; the surface: bare α-Al₂O₃(0001); the atoms to which its halves are drawn: Al and O; the earlier steps' gas: HCl)", "what_changes": "the number of earlier steps on that atom", "about": "These values are gathered from the members' own records, and the series may have further members that aren't given here. A pair of members is compared in the methods that have both. The methods disagree on it if two put it in opposite orders, each by more than any stated margin, and it's otherwise too close to tell if one is within that margin. Signs are counted likewise. A percentage is null where the mean size is within the margin. Agreement between methods doesn't show that they're right.", "quantities": [{"quantity": "the largest rise on the whole way from the reactants to the products, any desorption included, in eV", "methods_and_checks": ["Plane-wave PAW DFT on slabs in the DFT code, with no zero-point terms. A learned potential proposed the structures, r²SCAN+rVV10 converged them, and any other method is a single point on those. This sort of step hasn't been checked against measurements. Where 17 saddles from the same search were set against experiments, mostly for small molecules on silicon and metals, r²SCAN+rVV10's energy from the gas was off by 0.38 eV on average (70% of their mean size), and too low in 16. RPBE has no dispersion term, so can put a state that dispersion binds, as it does a large adsorbed molecule, far too high. The methods' agreement is therefore also counted without it."], "members": [{"member": "0", "note": "No saddle was found.", "r²SCAN+rVV10": 0.0}, {"member": "1", "note": "Its own record lists a doubt.", "r²SCAN+rVV10": 0.81, "HSE06-D3(BJ)": 0.8, "rev-vdW-DF2": 0.79, "RPBE": 0.87, "ωB97M-V": 0.83}, {"member": "2", "note": "No path was found."}]}, {"quantity": "the reaction energy, in eV", "methods_and_checks": ["Plane-wave PAW DFT on slabs in the DFT code, with no zero-point terms. A learned potential proposed the structures, r²SCAN+rVV10 converged them, and any other method is a single point on those. This sort of step hasn't been checked against measurements. Where 17 saddles from the same search were set against experiments, mostly for small molecules on silicon and metals, r²SCAN+rVV10's energy from the gas was off by 0.38 eV on average (70% of their mean size), and too low in 16. RPBE has no dispersion term, so can put a state that dispersion binds, as it does a large adsorbed molecule, far too high. The methods' agreement is therefore also counted without it."], "members": [{"member": "0", "note": "Its path ends as Cl (on 1 Al) + H (on 1 O).", "r²SCAN+rVV10": -2.25, "HSE06-D3(BJ)": -2.28, "rev-vdW-DF2": -2.06, "RPBE": -1.81, "ωB97M-V": -2.19}, {"member": "1", "note": "Its own record lists a doubt. Its path ends as *AlCl–Cl + H (on 1 O).", "r²SCAN+rVV10": -0.37, "HSE06-D3(BJ)": -0.41, "rev-vdW-DF2": -0.26, "RPBE": 0.22, "ωB97M-V": -0.24}, {"member": "2", "note": "Other bonds changed too, so its value isn't this step's."}], "agreement": {"margin": 0.03, "all methods but RPBE": {"on_each_member's_sign": {"agree": 2, "disagree": 0}, "on_each_pair's_order": {"agree": 1, "disagree": 0}}, "all methods": {"on_each_member's_sign": {"agree": 1, "disagree": 1}, "on_each_pair's_order": {"agree": 1, "disagree": 0}}, "HSE06-D3(BJ) against r²SCAN+rVV10": {"on_each_member's_sign": {"agree": 2, "disagree": 0}, "on_each_pair's_order": {"agree": 1, "disagree": 0}, "mean_difference": -0.035, "mean_absolute_difference_as_percent_of_the_mean_size": 2.7, "mean_absolute_difference_in_changes_between_members_as_percent_of_their_mean_size": 0.5}, "rev-vdW-DF2 against r²SCAN+rVV10": {"on_each_member's_sign": {"agree": 2, "disagree": 0}, "on_each_pair's_order": {"agree": 1, "disagree": 0}, "mean_difference": 0.15, "mean_absolute_difference_as_percent_of_the_mean_size": 11.5, "mean_absolute_difference_in_changes_between_members_as_percent_of_their_mean_size": 4.3}, "ωB97M-V against r²SCAN+rVV10": {"on_each_member's_sign": {"agree": 2, "disagree": 0}, "on_each_pair's_order": {"agree": 1, "disagree": 0}, "mean_difference": 0.095, "mean_absolute_difference_as_percent_of_the_mean_size": 7.3, "mean_absolute_difference_in_changes_between_members_as_percent_of_their_mean_size": 3.7}, "RPBE against r²SCAN+rVV10": {"on_each_member's_sign": {"agree": 1, "disagree": 1}, "on_each_pair's_order": {"agree": 1, "disagree": 0}, "mean_difference": 0.515, "mean_absolute_difference_as_percent_of_the_mean_size": 39.3, "mean_absolute_difference_in_changes_between_members_as_percent_of_their_mean_size": 8.0}}}]}